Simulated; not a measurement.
{"formula": "Sc8Fe2Al", "space_group": "C2/m", "property": "orbital make-up of the electronic states", "method": {"name": "r²SCAN, with Löwdin's projections of the states", "program": "our DFT code", "known_error": "In our tests on 61 crystals, our DFT code and VASP agreed within 0.05 eV on a centre and 1 point on a share nine times in ten, but another choice of orbitals often changes a share by 10 to 60% of itself, and typically moves a centre by 0.1 eV, or by 0.3 for an early metal's d and 0.7 for a metal's p."}, "notes": ["Our DFT code projects the states on free atoms' orbitals, made orthogonal by Löwdin's method, and our own script averages over energy, so counts and shares are approximate.", "A shell's centre is the mean energy of the middle 80% of its filled states, over all its element's atoms, and its marks are the means around their 10% and 90% points. Its count includes its share of the bonds, so a formally empty shell has one too.", "Energies are from the Fermi level, and states are counted down to −12 eV, or −17 for Sc 3d and Al 3p. A shell may have gaps between its marks, so its centre is a mean and needn't be a level. Weight in a distant band can pull a mark far out, and the centre too.", "Densities of states are of both spins, and are converged to about 5%, except beside narrow peaks and in dips. Those at the Fermi level are averaged over about 0.1 eV, so beside a steep edge they take in its tail.", "The rest of the states lies in shells that aren't named, such as most elements' outer s, or in no orbital, as between the atoms. Most metals' empty p shells aren't projected on, so their neighbours' counts and shares take in part of that weight.", "The d shell of Sc is wide enough to take in part of the neighbours' states, so its weight in the filled states and at the Fermi level can be too high.", "The remaining notes are on the crystal's structure and ground state.", "r²SCAN puts the magnetic metals Cr, Fe and Co too low in energy beside many of their compounds, so one that has been made can seem unstable, most of all where that element is among its competing phases.", "r²SCAN can give a metal moments that are too large, or that the real one lacks, and can choose the wrong order."], "values": {"filled_shells": {"Sc 3d": {"electrons_per_atom": 1.9, "centre_eV": -1.37, "lower_mark_eV": -2.9, "upper_mark_eV": -0.3}, "Fe 3d": {"electrons_per_atom": 6.9, "centre_eV": -2.01, "lower_mark_eV": -2.8, "upper_mark_eV": -0.7}, "Al 3p": {"electrons_per_atom": 3.0, "centre_eV": -1.78, "lower_mark_eV": -3.4, "upper_mark_eV": -0.6}}, "states_at_the_fermi_level_per_eV_per_atom": 0.64, "mean_states_per_eV_per_atom_in_ranges_from_the_fermi_level": {"−1.5 to 0 eV": 1.03, "−0.3 to 0 eV": 0.59, "0 to 0.3 eV": 1.22, "0 to 1.5 eV": 1.31}, "shares_at_the_fermi_level_percent": {"Sc 3d": 70, "Fe 3d": 12, "Al 3p": 2, "the rest": 15}, "states_at_the_fermi_level_per_eV_per_atom_of_its_element": {"Sc 3d": 0.62, "Fe 3d": 0.42, "Al 3p": 0.17}}, "structure": {"cell": {"a": 8.212, "b": 12.285, "c": 4.854, "beta": 105.11}, "sites": [["Sc", "4g", 0, 0.2431, 0], ["Sc", "4i", 0.3812, 0, 0.1937], ["Sc", "8j", 0.1963, 0.1334, 0.5837], ["Fe", "4h", 0, 0.3163, 0.5], ["Al", "2a", 0, 0, 0]], "relaxed_in": "r²SCAN", "starting_structure": "a calculated one from the Alexandria database"}, "ground_state": {"method": "r²SCAN", "program": "our DFT code", "energy_above_hull_meV_per_atom": 145, "magnetic_order": "antiferromagnetic"}, "notes_on_the_results": {"notes": ["Within 1.5 eV of the Fermi level the density of states, per eV and atom and averaged over about 0.1 eV, is highest (1.73) at +1.20 eV. Within 1.5 eV of the Fermi level it is lowest (0.50) at −0.10 eV."]}, "run_times": {"this_property": ["Our DFT code, r²SCAN single point with density of states (22 atoms, 144 k-points, 700-point k-mesh for the density of states, spin-polarised): 3.4 min on 16 vCPUs (AMD EPYC)."]}}